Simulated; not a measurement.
{"formula": "C6H8Br2Cl4N4Pd", "space_group": "C2/c", "property": "relaxed structure and formation energy", "method": {"name": "r²SCAN+rVV10", "program": "dft", "known_error": "On molecular and organic crystals with hydrogen in our tests, none with a Hubbard U, it put 14 formation energies 0.1 eV per atom below their measured enthalpies, and made volumes 5% too small, on average. Its competing phases and elements may have used any of our builds. Put on one zero, their energies agreed within 0.13 meV per atom in nine of ten, but about one magnetic run in fifty ended in another state."}, "notes": ["The hull is built from a list of measured and predicted phases of these elements, in the same method. Most of those were relaxed by a learned potential and then loosely by DFT, which in a few left the potential's cell as it was.", "In our tests the cohesive energies of 22 transition metals missed by 0.4 eV per atom on average, and a compound carries its elements' errors in proportion.", "The formation energy leaves out zero-point energy, which matters with so much hydrogen, and in our tests those of compounds rich in N–H bonds lay 0.06 to 0.19 eV per atom below their measured enthalpies.", "The cohesive energy is relative to free atoms, and not to free molecules.", "An organic compound can lie far above the hull and still keep, since its bonds change only over high barriers.", "The groups are judged by their atoms' distances, and leave out bonds to metals.", "A label such as C1 counts that element's sites, in the structure's order.", "Our list of phases has no other structure of this formula, so none was compared.", "In a crystal of molecules, the gap in r²SCAN+rVV10 was typically 35 to 45% narrower than by G₀W₀ in our tests."], "values": {"formation_energy_eV_per_atom": -0.271, "energy_above_hull_meV_per_atom": 184, "cohesive_energy_eV_per_atom": 4.14, "band_gap_eV": 2.03, "gap_is_direct": false, "least_direct_gap_eV": 2.05, "density_g_per_cm3": 2.43, "volume_Å3_per_atom": 14.85, "magnetic_order": "none", "covalent_groups_of_non_metals_per_formula_unit": {"C3H4BrN2": 2}, "dimensions_of_bonding": 0, "is_polar": false, "nearest_neighbours_Å": {"N–H": 1.03, "C–H": 1.07, "C–C": 1.36, "C–Br": 1.85, "H–Cl": 2.16, "Pd–Cl": 2.31}, "neighbours": {"Pd": "4 Cl (2 at 2.31 and 2 at 2.32 Å) [PdCl₄ square]", "C1": "1 H at 1.08 Å, 1 C at 1.36 Å and 1 N at 1.37 Å (C–C–N 106°)", "C2": "1 C at 1.36 Å, 1 N at 1.37 Å (C–C–N 108°) and 1 Br at 1.85 Å", "C3": "1 H at 1.07 Å and 2 N at 1.33 Å (N–C–N 108°)", "N1 and N2": "1 H at 1.03 Å and 2 C at 1.33 to 1.37 Å (C–N–C 109 to 110°)", "H1 and H4": "1 C at 1.07 to 1.08 Å", "H2 and H3": "1 N at 1.03 Å, facing 1 Cl at 2.16 to 2.17 Å (N–H···Cl 164 to 165°)", "Br": "1 C at 1.85 Å", "Cl1 and Cl2": "1 H at 2.16 to 2.17 Å (bonded to another atom) and 1 Pd at 2.31 to 2.32 Å"}, "lowest_mixture_of_other_formulas": [{"formula": "(NH4)2PdCl6", "space_group": "P2_1/c", "share_of_atoms": 0.453, "formation_energy_eV_per_atom": -0.724, "structure_is_from": "the Materials Project"}, {"formula": "C", "share_of_atoms": 0.24}, {"formula": "(NH4)2PdBr6", "space_group": "P2_1/c", "share_of_atoms": 0.227, "formation_energy_eV_per_atom": -0.541, "structure_is_by_analogy": true}, {"formula": "N2", "space_group": "P4_2/mnm", "share_of_atoms": 0.08, "formation_energy_eV_per_atom": -0.047, "structure_is_from": "the Materials Project"}], "energy_above_that_mixture_meV_per_atom": 184}, "measured": ["Measured at 295 K: a = 16.465 Å, b = 7.413 Å, c = 14.152 Å and β = 115.20° (Valle and Ettorre, Acta Crystallographica C, 1994; COD 2009982). The relaxed volume is 5.0% smaller. In the measured cell, the relaxed fractional coordinates put every atom but H within 0.09 Å of its measured place, and every H within 0.28 Å. A measured place of H is often rough, above all where it was found with X-rays, which hardly see H and put it too near the atom that it is bonded to.", "Measured: volume 15.63 Å³/atom (295 K, diffraction)."], "structure": {"cell": {"a": 16.209, "b": 7.189, "c": 14.146, "beta": 115.74}, "sites": [["Pd", "4c", 0.25, 0.25, 0], ["C", "8f", 0.0155, 0.1978, 0.5727], ["C", "8f", 0.03, 0.2682, 0.4918], ["C", "8f", 0.1615, 0.2753, 0.6326], ["N", "8f", 0.0989, 0.2039, 0.6589], ["N", "8f", 0.1209, 0.3153, 0.5307], ["H", "8f", 0.0456, 0.1459, 0.9239], ["H", "8f", 0.1131, 0.1599, 0.7335], ["H", "8f", 0.1519, 0.3719, 0.4874], ["H", "8f", 0.2326, 0.2985, 0.684], ["Br", "8f", 0.0505, 0.3028, 0.1478], ["Cl", "8f", 0.1677, 0.0179, 0.8831], ["Cl", "8f", 0.1799, 0.4735, 0.873]], "relaxed_in": "r²SCAN+rVV10", "before_relaxation": {"source": "a measured one from the Crystallography Open Database", "space_group": "C2/c", "cell": {"a": 16.465, "b": 7.413, "c": 14.152, "beta": 115.2}, "sites": [["Pd", "4c", 0.25, 0.25, 0], ["C", "8f", 0.017, 0.202, 0.5731], ["C", "8f", 0.0292, 0.269, 0.4899], ["C", "8f", 0.1605, 0.28, 0.6263], ["N", "8f", 0.1012, 0.212, 0.6583], ["N", "8f", 0.1174, 0.314, 0.5244], ["H", "8f", 0.0485, 0.1617, 0.9187], ["H", "8f", 0.123, 0.1607, 0.728], ["H", "8f", 0.1461, 0.3729, 0.4771], ["H", "8f", 0.2234, 0.33, 0.6836], ["Br", "8f", 0.0522, 0.2983, 0.1469], ["Cl", "8f", 0.1685, 0.0274, 0.8823], ["Cl", "8f", 0.182, 0.4682, 0.8745]]}}, "notes_on_the_results": {"notes": ["DFT reaches this structure both by itself and after a learned potential has taken the relaxation's first steps. No distortion of lower symmetry was looked for, except any that an order of spins or orbitals brings, so the crystal may be unstable against one.", "The strongest bonds, judged by their lengths, form separate C₃H₄N₂Br and PdCl₄ groups, and the shortest contact between those is H–Cl at 2.16 Å. Between atoms other than H it is N–Cl at 3.17 Å.", "The formation energy is relative to fcc Pd (ferromagnetic in r²SCAN+rVV10, unlike the real metal; the moments lower that metal by about 10 meV per Pd atom), graphite, N₂ molecules, H₂ molecules, solid Br₂ and Cl₂ molecules.", "The relaxed crystal is itself among the listed phases, and the Materials Project or the COD lists a sample in its space group.", "No moments survive from a start with parallel spins.", "The band gap is indirect, from the zone-boundary point k = (1, 0, 0) to the zone-boundary point k = (0.5, 0.5, −0.5). The least direct gap lies at the zone-boundary point k = (0.5, 0.5, −0.5). Here k is in the reciprocal axes of the conventional cell."]}, "run_times": {"relaxation_and_ground_state": ["The learned potential PET-MAD, first guess at the structure, which DFT may not use (50 atoms): 28 s on 4 vCPUs (AMD EPYC).", "r²SCAN+rVV10 single point, 2 runs (50 atoms, 15 k-points, spin-polarised): 13 to 14 s each on 16 vCPUs (AMD EPYC).", "r²SCAN+rVV10 relaxation, 4 runs (50 atoms): from 14 s (15 k-points, 5 steps) to 35 s (15 k-points, 11 steps) on 16 vCPUs (AMD EPYC), summing to 90 s.", "r²SCAN+rVV10 single point with band energies, 2 runs (50 atoms, 15 k-points): 16 s (bands at 41 k-points) and 23 s (bands at 61 k-points) on 16 vCPUs (AMD EPYC).", "Together these used 43 vCPU-minutes."]}}